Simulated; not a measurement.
{"formula": "Au4Si", "space_group": "Im-3m", "property": "Bader charges", "method": {"name": "r²SCAN, with Bader's analysis of the density", "program": "our DFT code", "known_error": "In our tests on over 100 crystals, our DFT code's and VASP's mean charges of an element differed by 0.01 e in the median, and by about 0.3 e at most, in perchlorates, where our DFT code's match a calculation with all the electrons."}, "notes": ["A Bader charge is not an oxidation state: in a salt it's usually smaller, and in an alloy it also counts how the atoms share the space.", "Our own script averages the atoms' charges, and gives any maximum of the density on a bond between two like atoms of a non-metal or metalloid to those atoms.", "Electrons between the atoms, as in an electride, count as an atom's unless the density has a maximum there.", "The values leave out spin–orbit coupling."], "caution": "The crystal's structure or ground state is in some doubt; see the notes after the results.", "values": {"mean_charges_e": {"Au": -0.24, "Si": 0.98}, "mean_basin_volumes_Å3": {"Au": 21.7, "Si": 10.1}}, "structure": {"cell": {"a": 5.784}, "sites": [["Au", "8c", 0.25, 0.25, 0.25], ["Si", "2a", 0, 0, 0]], "relaxed_in": "r²SCAN", "starting_structure": "a calculated one from the Open Quantum Materials Database"}, "ground_state": {"method": "r²SCAN", "program": "our DFT code", "energy_above_hull_meV_per_atom": 23, "magnetic_order": "none"}, "notes_on_the_results": {"notes": ["The remaining notes are on the crystal's structure and ground state.", "The crystal lies 23 meV per atom above another structure of this formula, one from OQMD in space group I-42m.", "The ground state's bands, in r²SCAN, touch or overlap only slightly, and that functional can close a real gap.", "Spin–orbit coupling takes the ground state's density of states at the Fermi level from 0.08 to 0.12 per eV per atom."]}, "run_times": {"this_property": ["Our DFT code, r²SCAN single point with Bader charges (5 atoms, 10×10×10 k-mesh): 6 s on 4 vCPUs (AMD EPYC)."]}}